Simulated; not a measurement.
{"formula": "Ba2Cu2HfSe5", "space_group": "C2/m", "property": "orbital make-up of the electronic states", "method": {"name": "r²SCAN+rVV10, with Löwdin's projections of the states", "program": "our DFT code", "known_error": "In our tests on 61 crystals, our DFT code and VASP agreed within 0.05 eV on a centre and 1 point on a share nine times in ten, but another choice of orbitals often changes a share by 10 to 60% of itself, and typically moves a centre by 0.1 eV, or by 0.3 for an early metal's d and 0.7 for a metal's p."}, "notes": ["Our DFT code projects the states on free atoms' orbitals, made orthogonal by Löwdin's method, and our own script averages over energy, so counts and shares are approximate.", "A shell's centre is the mean energy of the middle 80% of its filled states, over all its element's atoms, and its marks are the means around their 10% and 90% points. Its count includes its share of the bonds, so a formally empty shell has one too.", "Energies are from the valence-band top, and states are counted down to −12 eV, or −17 for Ba 5p, Hf 5d and Se 4p. A shell may have gaps between its marks, so its centre is a mean and needn't be a level. Weight in a distant band can pull a mark far out, and the centre too.", "The shares of the highest filled and the lowest empty state are means over any states that are degenerate with them. Those within 0.3 eV can differ, since a flatter band nearby can outweigh that state.", "The rest of the states lies in shells that aren't named, such as most elements' outer s, or in no orbital, as between the atoms. Most metals' empty p shells aren't projected on, so their neighbours' counts and shares take in part of that weight.", "The empty d shell of Ba is projected on for the shares, and not for the counts.", "The d shell of Ba is wide enough to take in part of the neighbours' states, so its weight in the filled states can be too high.", "These states are calculated without spin–orbit coupling, which would split Ba 5p, Hf 5d and Se 4p.", "The remaining notes are on the crystal's structure and ground state.", "r²SCAN+rVV10 puts Cu's and Ag's filled d levels too high, so such a compound's gap is typically 0.6 to 1.1 eV too narrow, and can close."], "structure": {"cell": {"a": 14.04, "b": 4.093, "c": 9.504, "beta": 115.76}, "sites": [["Ba", "4i", 0.1759, 0, 0.7024], ["Cu", "4i", 0.4499, 0, 0.7147], ["Hf", "2a", 0, 0, 0], ["Se", "2d", 0, 0.5, 0.5], ["Se", "4i", 0.1454, 0, 0.2996], ["Se", "4i", 0.3864, 0, 0.0511]], "relaxed_in": "r²SCAN+rVV10", "starting_structure": "a calculated one, made by putting other elements into a structure from the Materials Project or the Crystallography Open Database and relaxing it with the learned potential PET-OMat"}, "values": {"filled_shells": {"Ba 5p": {"electrons_per_atom": 6.0, "centre_eV": -13.3, "lower_mark_eV": -14.2, "upper_mark_eV": -12.4}, "Cu 3d": {"electrons_per_atom": 9.7, "centre_eV": -2.3, "lower_mark_eV": -3.8, "upper_mark_eV": -1.0}, "Hf 5d": {"electrons_per_atom": 2.7, "centre_eV": null, "lower_mark_eV": null, "upper_mark_eV": -1.5}, "Se 4p": {"electrons_per_atom": 5.0, "centre_eV": -3.28, "lower_mark_eV": -5.2, "upper_mark_eV": -1.0}}, "shares_within_0.3_eV_of_the_valence_band_top_percent": {"Se 4p": 58, "Cu 3d": 34, "Ba 5d": 3, "Hf 5d": 2, "the rest": 3}, "shares_within_0.3_eV_of_the_conduction_band_bottom_percent": {"Hf 5d": 66, "Se 4p": 11, "Ba 5d": 7, "Cu 3d": 5, "the rest": 11}, "shares_of_the_highest_filled_state_percent": {"Se 4p": 63, "Cu 3d": 34, "Ba 5d": 1, "the rest": 2}, "shares_of_the_lowest_empty_state_percent": {"Hf 5d": 63, "Ba 5d": 13, "Se 4p": 7, "Cu 3d": 5, "the rest": 11}}, "ground_state": {"method": "r²SCAN+rVV10", "program": "our DFT code", "energy_above_hull_meV_per_atom": 0, "magnetic_order": "none"}, "notes_on_the_results": {"notes": ["Part of Hf 5d lies far down, among the s bands, which pull its lower mark down to −10.8 eV, and can pull its centre too, which comes out at −4.04 eV, so neither is given as a value.", "The highest energy at which Ba 5p holds most of the states is −12.57 eV, and the next band begins 0.45 eV above that."]}, "run_times": {"this_property": ["Our DFT code, r²SCAN+rVV10 single point with density of states, 2 runs (10 atoms, 8×8×8 k-mesh, 15×15×15 k-mesh for the density of states): 1.9 to 2.5 min each on 16 vCPUs (AMD EPYC).", "Of these, the runs added for the analysis of the shells (methods run: r²SCAN+rVV10) used 41 vCPU-minutes.", "Of these, the runs added for the analysis of the band edges (methods run: r²SCAN+rVV10) used 31 vCPU-minutes.", "A calculation may also rest on runs that weren't added for it."]}}